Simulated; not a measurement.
{"formula": "CrSbI6", "space_group": "C2", "property": "effective masses", "method": {"name": "r²SCAN+U+rVV10 without spin–orbit coupling or phonons, as the bare bands' conductivity masses, averaged over each edge's carriers at 300 K", "program": "The DFT code and BoltzTraP2 26.3.1", "known_error": "We have no test on magnets, whose masses depend strongly on the functional and the U."}, "notes": ["The layers lie in the ab plane.", "A carrier's mass is the harmonic mean over directions.", "The distance to the next band is the least at one k-point, among the states within 0.1 eV of the edge.", "A density-of-states mass is that of one band with both spins which would hold as many carriers.", "Spin–orbit coupling on its heavy atoms can change the masses markedly.", "The moments are held in their order, which a real crystal may have lost at 300 K. Another order, even of nearly the same energy, can halve or double a heavy mass.", "These masses can depend strongly on the U, and with the same U two codes differed by a quarter in one of our tests. Real carriers in such a crystal may hop as small polarons, which are left out.", "Coordinates of k are in the reciprocal axes of the conventional cell.", "The remaining notes are on the crystal's structure and ground state.", "In our tests on five chlorides and bromides, the gap in r²SCAN with a U was up to 1.5 eV too narrow.", "r²SCAN+U+rVV10 can choose the wrong magnetic order, or give one to a crystal that really has none."], "caution": "Some of these results are doubtful; see the notes after them.", "structure": {"cell": {"a": 7.218, "b": 12.526, "c": 7.165, "beta": 109.21}, "sites": [["Cr", "2a", 0, 0, 0], ["Sb", "2a", 0, 0.6668, 0], ["I", "4c", 0.2331, 0.8476, 0.2478], ["I", "4c", 0.2302, -0.0014, 0.7605], ["I", "4c", 0.2312, 0.1537, 0.2445]], "relaxed_in": "r²SCAN+U+rVV10 (U = 1 eV on Cr)", "starting_structure": "a calculated one from the Open Quantum Materials Database"}, "values": {"electron_mass_mₑ": 1.9, "electron_masses_by_direction_mₑ": {"at 9° from [101]": 0.9, "along b": 3.0, "at 8° from [10−1]": 5.8}, "electron_mass_within_layers_mₑ": 2.9, "electron_density_of_states_mass_mₑ": 1.7, "effective_density_of_conduction_states_at_300_K_per_cm3": 5.6e+19, "conduction_bottom_at": "zone-boundary point k = (0, 1, 0.5)", "distance_to_the_next_conduction_band_of_its_spin_eV": 0.13, "distance_to_the_conduction_bottom_of_the_other_spin_eV": 1.59, "hole_mass_mₑ": 1.5, "hole_masses_by_direction_mₑ": {"at 17° from the normal to the bc plane": 0.91, "at 17° from c": 2.3, "along b": 2.4}, "hole_mass_within_layers_mₑ": 1.6, "hole_density_of_states_mass_mₑ": 2.0, "effective_density_of_valence_states_at_300_K_per_cm3": 7.2e+19, "valence_top_at": "near k = (0.19, 0, 0.25)", "distance_to_the_next_valence_band_of_its_spin_eV": 0.47, "distance_to_the_valence_top_of_the_other_spin_eV": 0.12}, "ground_state": {"method": "r²SCAN+U+rVV10", "program": "dft", "energy_above_hull_meV_per_atom": 19, "magnetic_order": "ferromagnetic"}, "notes_on_the_results": {"notes": ["The gap of these bands, 0.81 eV, is well under HSE06's, 1.41, but HSE06 can overstate the gaps of such compounds, so either may be the nearer."]}, "run_times": {"this_property": ["r²SCAN+U+rVV10 single point with band energies, 6 runs (8 atoms, 160 k-points, spin-polarised): from 25 s (bands at 1 k-point) to 2.5 min (bands at 266 k-points) on 16 vCPUs, summing to 7.8 min.", "BoltzTraP2, band interpolation and Boltzmann transport (8 atoms, 6 bands, 589 irreducible k-points): 8 s on 4 vCPUs (AMD EPYC).", "Together these used 2.1 vCPU-hours."]}}